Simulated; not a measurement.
{"material": "ScRh₃ on Si(111)", "family": "metallic compounds on silicon and germanium", "design": {"semiconductor": "Si", "face": "(111)", "contact": "ScRh3"}, "name": "ScRh₃ on Si(111)", "semiconductor": "Si", "semiconductor_face": "(111)", "contact": "ScRh3", "contact_structure": "relaxed from COD 2310176", "contact_space_group": "Pm-3m", "spin": "none, so any magnetic order is left out", "terminating_element": null, "segregated_element": null, "method": "Periodic cells of alternating semiconductor and contact, each with two interfaces and its own orientation of the contact, which takes the strain. The learned potential PET-MAD chose each cell's endings and arrangement. Our DFT code then relaxed all but the semiconductor's middle in r²SCAN (PAW, 480 eV). A barrier joins r²SCAN's Fermi level to the bulk's HSE06 band edges through the electrostatic potential in that middle, with spin–orbit coupling in the valence edge. It and the interface energy are means of the cell's two interfaces. The interface energy is against the bulk semiconductor and the strained contact, whose strain energy is the learned potential's, at the chemical potentials given, which are in the middle of any range that is left free, and against the pure element for any added atoms. That with no reservoir has each cell at the potentials that favour it least, of those that the two crystals allow. A relaxation has settled once its forces are under 0.12 eV/Å and the next step promises under 0.03 eV, or once they are under 0.35 eV/Å and two steps have gained under 0.03 eV.", "check_against_measurements": {"summary": "This method failed its comparison with measurements on such contacts. Against published barriers of 12 compound contacts on Si and Ge, half of them sputtered nitrides and most with one reading, it was 0.30 eV off (root mean square). The difference between two contacts was 0.36 eV off, which is worse than the 0.26 eV of predicting none, and had the right sign in only 7 of 18 pairs that differ by 0.2 eV or more. Three of the nitrides, including the worst miss, had an amorphous layer at the interface, which the calculation lacks, but it fails without them too. SiGe and interface energies are unchecked. So these values are this method's, and aren't known to be a real contact's.", "properties": {}}, "notes": ["every interface is clean and at 0 K; the search lets the outer 3 to 4 Å of each crystal mix, which for a reactive metal can take up most or all of the contact, as that may be only 11 Å thick", "the search is short and can miss the lowest arrangement, and the barriers have no image lowering or band bending", "the k-mesh is shifted to leave out the zone's centre, so states at a band's very edge aren't sampled; a negative barrier means that the Fermi level lies in the band, and its size is rough", "VASP supplied the band edges' small steps from the k-mesh to the true extrema, and the spin–orbit shift"], "caution": "Some of these results are doubtful; see the notes after them.", "electron_barrier_eV": 0.52, "hole_barrier_eV": 0.6, "hse06_band_gap_eV": 1.12, "interface_energy_J_per_m2": -1.69, "interface_energy_with_no_reservoir_J_per_m2": -1.59, "values_are": "means over the cells", "cells_without_a_result": 0, "barrier_standard_error_eV": 0.14, "barrier_standard_error_is": "from the difference between a cell's two interfaces", "chemical_potentials_against_the_elements_eV": {"Si": 0.0, "Sc": -1.31, "Rh": -0.44}, "cells": [{"contact_face": "(111)", "contact_strains_percent": [6.6, 6.6], "area_angstrom2": 89.7, "formula": "Rh65Sc22Si110", "electron_barrier_eV": 0.49, "hole_barrier_eV": 0.63, "interface_energy_J_per_m2": -1.84, "rough_electron_barriers_at_the_semiconductors_upper_and_lower_faces_from_the_field_in_its_middle_eV": [0.31, 0.66], "depth_of_the_deepest_atom_whose_bonding_differs_from_the_bulks_angstrom": 3.9, "k_mesh": [4, 4, 1], "largest_force_eV_per_angstrom": 0.095, "relaxation_settled": true, "thickest_mixed_layer_angstrom": 3.5, "contact_atoms": 87, "contact_atoms_over_3.6_angstrom_from_the_semiconductors": 39, "structure_from_the_learned_potential": {"lattice_angstrom": [[-1.923, 9.993, 0.0], [-7.693, -6.662, 0.0], [-0.592, 0.393, 38.289]], "species": ["Sc", "Sc", "Rh", "Rh", "Rh", "Sc", "Rh", "Rh", "Rh", "Rh", "Rh", "Rh", "Si", "Si", "Si", "Si", "Si", "Si", "Sc", "Sc", "Rh", "Rh", "Rh", "Rh", "Rh", "Rh", "Si", "Si", "Si", "Rh", "Si", "Rh", "Si", "Si", "Si", "Rh", "Si", "Rh", "Rh", "Si", "Si", "Si", "Si", "Si", "Si", "Si", "Si", "Si", "Si", "Si", "Si", "Si", "Si", "Si", "Si", "Si", "Si", "Si", "Si", "Si", "Si", "Si", "Si", "Si", "Si", "Si", "Si", "Si", "Si", "Si", "Si", "Si", "Si", "Si", "Si", "Si", "Si", "Si", "Si", "Si", "Si", "Si", "Si", "Si", "Si", "Si", "Si", "Si", "Si", "Si", "Si", "Si", "Si", "Si", "Si", "Si", "Si", "Si", "Si", "Si", "Si", "Si", "Si", "Si", "Si", "Si", "Si", "Si", "Si", "Si", "Si", "Si", "Si", "Si", "Si", "Si", "Si", "Si", "Si", "Si", "Si", "Si", "Si", "Sc", "Si", "Rh", "Sc", "Si", "Si", "Si", "Si", "Si", "Si", "Si", "Rh", "Rh", "Rh", "Rh", "Rh", "Rh", "Rh", "Sc", "Rh", "Si", "Sc", "Sc", "Si", "Si", "Si", "Rh", "Rh", "Rh", "Sc", "Rh", "Rh", "Rh", "Rh", "Rh", "Rh", "Sc", "Sc", "Rh", "Rh", "Rh", "Rh", "Rh", "Rh", "Rh", "Rh", "Rh", "Sc", "Sc", "Sc", "Rh", "Rh", "Rh", "Rh", "Rh", "Rh", "Rh", "Rh", "Rh", "Sc", "Sc", "Sc", "Rh", "Rh", "Rh", "Rh", "Rh", "Rh", "Rh", "Rh", "Rh", "Sc", "Sc", "Sc"], "cartesian_positions_angstrom": [[-5.098, 1.228, -14.925], [-3.483, 7.058, -14.883], [-6.252, 6.256, -14.873], [-8.033, 0.507, -14.927], [-6.346, -1.613, -14.922], [-7.267, -4.27, -14.813], [-7.162, 3.448, -14.808], [-1.507, 4.678, -14.897], [-2.508, 9.677, -14.808], [-2.386, 1.855, -14.794], [-4.259, 4.184, -14.791], [-3.443, -0.942, -14.714], [-7.106, 1.707, -13.167], [-5.439, -2.78, -13.067], [-8.787, 3.448, -13.036], [-3.554, 2.749, -12.971], [-7.962, -1.168, -13.116], [-2.902, 5.21, -12.907], [-5.805, 4.666, -12.812], [-1.964, 0.388, -12.681], [-1.659, 7.641, -12.514], [-5.797, -0.501, -12.448], [-1.308, 3.416, -12.352], [-3.405, -1.88, -12.05], [-6.317, -4.576, -11.724], [-5.41, 2.025, -11.551], [-7.333, 0.452, -10.967], [-3.35, 8.229, -10.866], [-4.104, 0.02, -10.784], [-4.053, 5.96, -10.793], [-4.529, -3.442, -10.63], [-9.427, 3.146, -10.543], [-0.571, 2.067, -10.504], [-7.109, 3.422, -10.563], [-2.092, 4.546, -10.442], [-7.343, -2.204, -10.174], [-4.655, 3.787, -10.216], [-2.893, 2.15, -10.23], [-1.615, 6.875, -9.82], [-5.647, -3.247, -8.438], [-3.877, 0.082, -8.395], [-3.87, 6.637, -8.386], [-9.616, 3.377, -8.222], [-5.884, 3.402, -8.181], [-7.608, -0.064, -8.218], [-2.048, 3.334, -8.174], [-7.681, -2.278, -7.544], [-1.961, 1.103, -7.47], [-3.796, -2.131, -7.495], [-1.926, 7.8, -7.483], [-5.76, 1.148, -7.487], [-7.753, 4.577, -7.441], [-3.931, 4.51, -7.386], [-7.693, -2.221, -5.104], [-1.923, 7.773, -5.104], [-5.77, 1.11, -5.104], [-7.693, 4.442, -5.104], [-1.923, 1.11, -5.104], [-3.846, 4.442, -5.104], [-3.846, -2.221, -5.104], [-5.77, -1.11, -4.318], [-7.693, 2.221, -4.318], [-3.846, 2.221, -4.318], [-5.77, 5.552, -4.318], [-7.693, -4.442, -4.318], [-1.923, 5.552, -4.318], [-1.923, -1.11, -4.318], [-5.77, -1.11, -1.963], [-7.693, 2.221, -1.963], [-3.846, 2.221, -1.963], [-5.77, 5.552, -1.963], [-7.693, -4.442, -1.963], [-1.923, 5.552, -1.963], [-1.923, -1.11, -1.963], [-3.846, 0.0, -1.178], [-5.77, 3.331, -1.178], [-1.923, 3.331, -1.178], [-3.846, 6.662, -1.178], [-5.77, -3.331, -1.178], [-7.693, 0.0, -1.178], [-1.923, 9.993, -1.178], [-3.846, 0.0, 1.178], [-5.77, 3.331, 1.178], [-1.923, 3.331, 1.178], [-3.846, 6.662, 1.178], [-5.77, -3.331, 1.178], [-7.693, 0.0, 1.178], [-1.923, 9.993, 1.178], [-1.923, 1.11, 1.963], [-3.846, 4.442, 1.963], [-7.693, -2.221, 1.963], [-1.923, 7.773, 1.963], [-3.846, -2.221, 1.963], [-5.77, 1.11, 1.963], [-7.693, 4.442, 1.963], [-1.923, 1.11, 4.318], [-3.846, 4.442, 4.318], [-7.693, -2.221, 4.318], [-1.923, 7.773, 4.318], [-3.846, -2.221, 4.318], [-5.77, 1.11, 4.318], [-7.693, 4.442, 4.318], [-7.693, -4.442, 5.104], [-1.923, 5.552, 5.104], [-5.77, -1.11, 5.104], [-7.693, 2.221, 5.104], [-1.923, -1.11, 5.104], [-3.846, 2.221, 5.104], [-5.77, 5.552, 5.104], [-1.845, -1.12, 7.41], [-3.862, 2.252, 7.45], [-7.693, -4.434, 7.461], [-5.808, -1.088, 7.466], [-1.99, 5.616, 7.473], [-5.77, 5.504, 7.499], [-7.653, 2.249, 7.493], [-3.795, -0.038, 8.073], [-1.922, 3.392, 8.223], [-5.757, -3.312, 8.252], [-7.732, 0.051, 8.286], [-3.948, 6.73, 8.409], [-9.586, 3.318, 8.403], [-5.757, 3.296, 8.49], [-3.528, 1.928, 10.173], [-3.239, -0.762, 10.235], [-8.347, 1.372, 10.258], [-7.823, -4.175, 10.282], [-6.246, 0.383, 10.482], [-2.475, 6.614, 10.519], [-2.212, 4.268, 10.572], [-4.58, 4.589, 10.592], [-5.319, -3.128, 10.592], [-8.004, 3.862, 10.629], [-0.846, -0.238, 10.671], [-4.852, 6.974, 10.84], [-5.996, 2.716, 10.951], [-5.016, -1.054, 11.733], [-2.5, 8.129, 12.377], [-6.737, -3.141, 12.483], [-1.807, 2.969, 12.486], [-7.503, -5.742, 12.548], [-8.243, -0.879, 12.556], [-3.477, 5.273, 12.613], [-7.844, 2.235, 12.704], [-6.523, 5.147, 12.694], [-2.598, 0.333, 12.793], [-4.291, 2.973, 12.801], [-5.681, 0.836, 13.001], [-4.478, 7.268, 13.373], [-7.348, 0.602, 14.602], [-6.214, 3.251, 14.499], [-4.172, 1.236, 14.698], [-5.315, -1.701, 14.668], [-8.078, -2.278, 14.738], [-2.343, 6.655, 14.809], [-6.257, -4.492, 14.769], [-1.345, 1.654, 14.825], [-2.39, -1.03, 14.897], [-5.43, 5.886, 14.929], [-9.218, 2.798, 14.996], [-3.097, 3.968, 15.035], [-8.741, 1.076, 17.01], [-4.992, -3.212, 16.915], [-2.982, 2.14, 17.009], [-1.084, 0.043, 17.054], [-6.835, -1.074, 16.902], [-4.873, 4.302, 17.008], [-7.687, 3.922, 16.936], [-4.022, -0.551, 16.911], [-1.878, 5.107, 17.038], [-3.936, 7.18, 16.973], [-7.777, -3.881, 16.971], [-5.914, 1.646, 16.859], [-3.603, 5.522, 19.097], [-7.39, -5.583, 19.124], [-5.532, 0.012, 19.076], [-3.638, -2.203, 19.069], [-1.737, 3.344, 19.097], [-7.453, 2.266, 19.107], [-2.652, 8.338, 19.137], [-6.533, -2.752, 19.115], [-4.643, 2.678, 19.117], [-6.494, 5.053, 19.096], [-2.658, 0.541, 19.134], [-8.384, -0.512, 19.203], [-6.17, 3.405, 21.277], [-2.378, -1.083, 21.266], [-8.146, -2.329, 21.263], [-6.193, -4.423, 21.289], [-4.189, 1.071, 21.283], [-2.492, 6.676, 21.276], [-5.205, 6.131, 21.236], [-1.335, 1.68, 21.266], [-7.023, 0.66, 21.256], [-9.087, 2.782, 21.293], [-5.203, -1.646, 21.254], [-3.338, 3.835, 21.23]]}, "structure_relaxed_in_r2scan": {"lattice_angstrom": [[-1.923, 9.993, 0.0], [-7.693, -6.662, 0.0], [-0.646, 0.424, 38.3]], "species": ["Sc", "Sc", "Rh", "Rh", "Rh", "Sc", "Rh", "Rh", "Rh", "Rh", "Rh", "Rh", "Si", "Si", "Si", "Si", "Si", "Si", "Sc", "Sc", "Rh", "Rh", "Rh", "Rh", "Rh", "Rh", "Si", "Si", "Si", "Rh", "Si", "Rh", "Si", "Si", "Si", "Rh", "Si", "Rh", "Rh", "Si", "Si", "Si", "Si", "Si", "Si", "Si", "Si", "Si", "Si", "Si", "Si", "Si", "Si", "Si", "Si", "Si", "Si", "Si", "Si", "Si", "Si", "Si", "Si", "Si", "Si", "Si", "Si", "Si", "Si", "Si", "Si", "Si", "Si", "Si", "Si", "Si", "Si", "Si", "Si", "Si", "Si", "Si", "Si", "Si", "Si", "Si", "Si", "Si", "Si", "Si", "Si", "Si", "Si", "Si", "Si", "Si", "Si", "Si", "Si", "Si", "Si", "Si", "Si", "Si", "Si", "Si", "Si", "Si", "Si", "Si", "Si", "Si", "Si", "Si", "Si", "Si", "Si", "Si", "Si", "Si", "Si", "Si", "Si", "Sc", "Si", "Rh", "Sc", "Si", "Si", "Si", "Si", "Si", "Si", "Si", "Rh", "Rh", "Rh", "Rh", "Rh", "Rh", "Rh", "Sc", "Rh", "Si", "Sc", "Sc", "Si", "Si", "Si", "Rh", "Rh", "Rh", "Sc", "Rh", "Rh", "Rh", "Rh", "Rh", "Rh", "Sc", "Sc", "Rh", "Rh", "Rh", "Rh", "Rh", "Rh", "Rh", "Rh", "Rh", "Sc", "Sc", "Sc", "Rh", "Rh", "Rh", "Rh", "Rh", "Rh", "Rh", "Rh", "Rh", "Sc", "Sc", "Sc", "Rh", "Rh", "Rh", "Rh", "Rh", "Rh", "Rh", "Rh", "Rh", "Sc", "Sc", "Sc"], "cartesian_positions_angstrom": [[-5.106, 1.19, -14.987], [-3.54, 7.029, -14.927], [-6.289, 6.314, -14.861], [-8.124, 0.489, -14.994], [-6.349, -1.598, -14.916], [-7.291, -4.258, -14.81], [-7.148, 3.446, -14.816], [-1.502, 4.647, -14.904], [-2.498, 9.63, -14.808], [-2.391, 1.84, -14.781], [-4.272, 4.161, -14.778], [-3.435, -0.951, -14.7], [-7.164, 1.669, -13.276], [-5.546, -2.751, -13.002], [-8.774, 3.462, -13.065], [-3.509, 2.766, -12.973], [-7.964, -1.158, -13.127], [-2.859, 5.23, -12.948], [-5.788, 4.814, -12.812], [-1.971, 0.341, -12.68], [-1.7, 7.618, -12.558], [-5.853, -0.386, -12.494], [-1.284, 3.416, -12.325], [-3.555, -1.835, -11.971], [-6.434, -4.606, -11.734], [-5.448, 2.116, -11.683], [-7.382, 0.716, -10.981], [-3.409, 8.23, -10.921], [-4.153, 0.099, -10.81], [-4.115, 6.02, -10.795], [-4.598, -3.525, -10.604], [-9.36, 2.999, -10.59], [-0.703, 1.758, -10.481], [-7.093, 3.518, -10.62], [-2.216, 4.637, -10.526], [-7.787, -2.796, -9.744], [-4.719, 3.822, -10.227], [-2.975, 2.18, -10.348], [-1.595, 6.857, -9.866], [-5.677, -3.286, -8.429], [-3.879, 0.097, -8.396], [-3.862, 6.664, -8.38], [-9.595, 3.383, -8.26], [-5.798, 3.435, -8.146], [-7.692, 0.062, -8.134], [-1.961, 3.329, -8.248], [-7.656, -2.15, -7.444], [-1.938, 1.128, -7.477], [-3.819, -2.136, -7.518], [-1.963, 7.839, -7.465], [-5.756, 1.182, -7.488], [-7.722, 4.556, -7.438], [-3.819, 4.539, -7.4], [-7.693, -2.221, -5.104], [-1.923, 7.773, -5.104], [-5.77, 1.11, -5.104], [-7.693, 4.442, -5.104], [-1.923, 1.11, -5.104], [-3.846, 4.442, -5.104], [-3.846, -2.221, -5.104], [-5.77, -1.11, -4.318], [-7.693, 2.221, -4.318], [-3.846, 2.221, -4.318], [-5.77, 5.552, -4.318], [-7.693, -4.442, -4.318], [-1.923, 5.552, -4.318], [-1.923, -1.11, -4.318], [-5.77, -1.11, -1.963], [-7.693, 2.221, -1.963], [-3.846, 2.221, -1.963], [-5.77, 5.552, -1.963], [-7.693, -4.442, -1.963], [-1.923, 5.552, -1.963], [-1.923, -1.11, -1.963], [-3.846, 0.0, -1.178], [-5.77, 3.331, -1.178], [-1.923, 3.331, -1.178], [-3.846, 6.662, -1.178], [-5.77, -3.331, -1.178], [-7.693, 0.0, -1.178], [-1.923, 9.993, -1.178], [-3.846, 0.0, 1.178], [-5.77, 3.331, 1.178], [-1.923, 3.331, 1.178], [-3.846, 6.662, 1.178], [-5.77, -3.331, 1.178], [-7.693, 0.0, 1.178], [-1.923, 9.993, 1.178], [-1.923, 1.11, 1.963], [-3.846, 4.442, 1.963], [-7.693, -2.221, 1.963], [-1.923, 7.773, 1.963], [-3.846, -2.221, 1.963], [-5.77, 1.11, 1.963], [-7.693, 4.442, 1.963], [-1.923, 1.11, 4.318], [-3.846, 4.442, 4.318], [-7.693, -2.221, 4.318], [-1.923, 7.773, 4.318], [-3.846, -2.221, 4.318], [-5.77, 1.11, 4.318], [-7.693, 4.442, 4.318], [-7.693, -4.442, 5.104], [-1.923, 5.552, 5.104], [-5.77, -1.11, 5.104], [-7.693, 2.221, 5.104], [-1.923, -1.11, 5.104], [-3.846, 2.221, 5.104], [-5.77, 5.552, 5.104], [-1.838, -1.125, 7.404], [-3.87, 2.244, 7.442], [-7.697, -4.419, 7.459], [-5.811, -1.074, 7.461], [-2.005, 5.617, 7.474], [-5.753, 5.506, 7.51], [-7.671, 2.248, 7.5], [-3.79, -0.043, 8.079], [-1.946, 3.394, 8.227], [-5.75, -3.304, 8.261], [-7.746, 0.047, 8.308], [-3.944, 6.738, 8.416], [-9.602, 3.347, 8.416], [-5.774, 3.284, 8.511], [-3.542, 1.923, 10.176], [-3.256, -0.723, 10.287], [-8.36, 1.38, 10.246], [-7.808, -4.153, 10.274], [-6.244, 0.379, 10.469], [-2.473, 6.62, 10.506], [-2.29, 4.29, 10.587], [-4.655, 4.593, 10.638], [-5.334, -3.02, 10.589], [-8.007, 3.874, 10.626], [-0.879, -0.19, 10.689], [-4.87, 7.011, 10.822], [-6.03, 2.714, 11.002], [-5.024, -1.012, 11.79], [-2.526, 8.163, 12.355], [-6.76, -3.095, 12.45], [-1.846, 3.005, 12.459], [-7.547, -5.708, 12.535], [-8.316, -0.874, 12.572], [-3.528, 5.306, 12.614], [-7.874, 2.308, 12.729], [-6.577, 5.214, 12.728], [-2.595, 0.348, 12.83], [-4.308, 2.984, 12.835], [-5.755, 0.921, 12.997], [-4.502, 7.322, 13.338], [-7.399, 0.656, 14.606], [-6.255, 3.307, 14.55], [-4.235, 1.246, 14.698], [-5.396, -1.699, 14.686], [-8.128, -2.229, 14.723], [-2.378, 6.681, 14.801], [-6.28, -4.455, 14.772], [-1.432, 1.669, 14.811], [-2.455, -1.058, 14.933], [-5.42, 5.986, 14.936], [-9.294, 2.851, 15.012], [-3.137, 3.978, 15.06], [-8.784, 1.115, 17.015], [-5.027, -3.206, 16.939], [-3.067, 2.159, 17.016], [-1.144, 0.089, 17.073], [-6.871, -1.05, 16.9], [-4.954, 4.347, 16.997], [-7.767, 3.927, 16.945], [-4.092, -0.553, 16.924], [-1.956, 5.116, 17.048], [-3.942, 7.206, 17.012], [-7.848, -3.859, 16.938], [-5.964, 1.675, 16.86], [-3.682, 5.477, 19.12], [-7.447, -5.539, 19.124], [-5.59, 0.053, 19.083], [-3.725, -2.186, 19.083], [-1.766, 3.346, 19.114], [-7.481, 2.282, 19.112], [-2.668, 8.379, 19.156], [-6.578, -2.766, 19.116], [-4.678, 2.731, 19.116], [-6.563, 5.059, 19.114], [-2.725, 0.554, 19.14], [-8.42, -0.516, 19.184], [-6.192, 3.412, 21.302], [-2.418, -1.068, 21.269], [-8.131, -2.298, 21.266], [-6.249, -4.378, 21.309], [-4.22, 1.108, 21.288], [-2.581, 6.673, 21.246], [-5.254, 6.124, 21.254], [-1.372, 1.693, 21.296], [-7.1, 0.66, 21.248], [-9.108, 2.843, 21.282], [-5.217, -1.604, 21.262], [-3.373, 3.825, 21.247]]}}, {"contact_face": "(111)", "contact_strains_percent": [6.6, 6.6], "area_angstrom2": 89.7, "formula": "Rh65Sc23Si103", "electron_barrier_eV": 0.56, "hole_barrier_eV": 0.56, "interface_energy_J_per_m2": -1.53, "rough_electron_barriers_at_the_semiconductors_upper_and_lower_faces_from_the_field_in_its_middle_eV": [0.33, 0.78], "depth_of_the_deepest_atom_whose_bonding_differs_from_the_bulks_angstrom": 4.0, "k_mesh": [4, 4, 1], "largest_force_eV_per_angstrom": 0.096, "relaxation_settled": true, "thickest_mixed_layer_angstrom": 3.9, "contact_atoms": 88, "contact_atoms_over_3.6_angstrom_from_the_semiconductors": 37, "structure_from_the_learned_potential": {"lattice_angstrom": [[-1.923, 9.993, 0.0], [-7.693, -6.662, 0.0], [1.079, -3.293, 37.892]], "species": ["Sc", "Sc", "Rh", "Rh", "Rh", "Rh", "Rh", "Sc", "Rh", "Rh", "Rh", "Rh", "Si", "Si", "Si", "Si", "Sc", "Sc", "Rh", "Rh", "Rh", "Rh", "Sc", "Rh", "Rh", "Si", "Si", "Si", "Si", "Rh", "Si", "Rh", "Sc", "Si", "Rh", "Si", "Si", "Rh", "Si", "Si", "Si", "Si", "Si", "Si", "Si", "Si", "Si", "Si", "Si", "Si", "Si", "Si", "Si", "Si", "Si", "Si", "Si", "Si", "Si", "Si", "Si", "Si", "Si", "Si", "Si", "Si", "Si", "Si", "Si", "Si", "Si", "Si", "Si", "Si", "Si", "Si", "Si", "Si", "Si", "Si", "Si", "Si", "Si", "Si", "Si", "Si", "Si", "Si", "Si", "Si", "Si", "Si", "Si", "Si", "Si", "Si", "Si", "Si", "Si", "Si", "Si", "Si", "Si", "Si", "Si", "Si", "Si", "Si", "Si", "Si", "Si", "Si", "Si", "Si", "Si", "Si", "Si", "Si", "Si", "Si", "Si", "Si", "Rh", "Rh", "Sc", "Rh", "Si", "Si", "Si", "Si", "Rh", "Rh", "Sc", "Rh", "Rh", "Sc", "Rh", "Rh", "Rh", "Si", "Si", "Sc", "Si", "Rh", "Rh", "Rh", "Rh", "Rh", "Sc", "Rh", "Sc", "Sc", "Rh", "Rh", "Rh", "Sc", "Rh", "Rh", "Rh", "Sc", "Rh", "Rh", "Rh", "Sc", "Rh", "Rh", "Rh", "Sc", "Rh", "Rh", "Rh", "Sc", "Rh", "Rh", "Rh", "Sc", "Rh", "Rh", "Rh", "Sc", "Rh", "Rh", "Rh", "Sc", "Rh", "Rh", "Rh", "Sc", "Rh", "Rh", "Rh"], "cartesian_positions_angstrom": [[-6.711, -2.119, -15.127], [-4.626, 3.404, -15.106], [-7.6, 3.146, -15.333], [-7.458, -4.917, -15.314], [-3.768, 6.134, -15.103], [-8.772, -0.088, -15.146], [-6.687, 5.705, -15.133], [-2.762, 8.969, -15.056], [-1.802, 3.932, -15.23], [-2.681, 1.195, -14.998], [-5.732, 0.623, -15.056], [-3.863, -1.48, -14.733], [-7.628, 1.409, -13.872], [-1.11, 2.378, -13.59], [-4.199, 0.631, -13.349], [-4.317, 7.326, -13.209], [-2.275, 5.099, -13.046], [-8.01, 4.621, -13.084], [-5.314, 5.281, -12.881], [-5.755, 2.295, -12.725], [-2.264, -0.445, -12.566], [-1.828, 7.635, -12.457], [-5.192, -1.917, -12.235], [-7.832, -3.074, -11.76], [-2.862, 2.281, -11.941], [-7.812, 2.041, -11.36], [-7.81, -0.593, -11.049], [-4.412, 3.875, -11.272], [-5.857, 6.11, -10.758], [-0.004, 0.405, -10.715], [-3.138, 8.414, -10.684], [-3.525, 6.109, -10.629], [-5.352, 1.057, -10.393], [-2.038, 4.066, -10.388], [-6.606, 3.848, -10.537], [-6.342, -4.208, -10.326], [-2.4, 0.609, -10.392], [-3.473, -1.601, -10.04], [-7.723, -0.061, -8.51], [-1.897, 10.024, -8.373], [-5.826, 3.357, -8.346], [-3.751, 6.574, -8.331], [-3.755, -0.003, -8.233], [-5.86, -3.405, -8.149], [-1.949, 3.39, -8.148], [-3.816, -2.311, -7.552], [-5.798, 1.094, -7.547], [-7.712, 4.374, -7.397], [-1.88, 7.785, -7.517], [-1.849, 1.138, -7.444], [-7.708, -2.173, -7.434], [-3.915, 4.406, -7.419], [-7.693, -2.221, -5.104], [-1.923, 7.773, -5.104], [-5.77, 1.11, -5.104], [-7.693, 4.442, -5.104], [-1.923, 1.11, -5.104], [-3.846, 4.442, -5.104], [-3.846, -2.221, -5.104], [-5.77, -1.11, -4.318], [-7.693, 2.221, -4.318], [-3.846, 2.221, -4.318], [-5.77, 5.552, -4.318], [-7.693, -4.442, -4.318], [-1.923, 5.552, -4.318], [-1.923, -1.11, -4.318], [-5.77, -1.11, -1.963], [-7.693, 2.221, -1.963], [-3.846, 2.221, -1.963], [-5.77, 5.552, -1.963], [-7.693, -4.442, -1.963], [-1.923, 5.552, -1.963], [-1.923, -1.11, -1.963], [-3.846, 0.0, -1.178], [-5.77, 3.331, -1.178], [-1.923, 3.331, -1.178], [-3.846, 6.662, -1.178], [-5.77, -3.331, -1.178], [-7.693, 0.0, -1.178], [-1.923, 9.993, -1.178], [-3.846, 0.0, 1.178], [-5.77, 3.331, 1.178], [-1.923, 3.331, 1.178], [-3.846, 6.662, 1.178], [-5.77, -3.331, 1.178], [-7.693, 0.0, 1.178], [-1.923, 9.993, 1.178], [-1.923, 1.11, 1.963], [-3.846, 4.442, 1.963], [-7.693, -2.221, 1.963], [-1.923, 7.773, 1.963], [-3.846, -2.221, 1.963], [-5.77, 1.11, 1.963], [-7.693, 4.442, 1.963], [-1.923, 1.11, 4.318], [-3.846, 4.442, 4.318], [-7.693, -2.221, 4.318], [-1.923, 7.773, 4.318], [-3.846, -2.221, 4.318], [-5.77, 1.11, 4.318], [-7.693, 4.442, 4.318], [-7.693, -4.442, 5.104], [-1.923, 5.552, 5.104], [-5.77, -1.11, 5.104], [-7.693, 2.221, 5.104], [-1.923, -1.11, 5.104], [-3.846, 2.221, 5.104], [-5.77, 5.552, 5.104], [-5.755, -1.007, 7.369], [-7.682, 2.447, 7.406], [-1.981, -1.239, 7.468], [-3.814, 2.294, 7.472], [-7.813, -4.318, 7.505], [-5.768, 5.575, 7.538], [-1.969, 5.578, 7.546], [-7.672, 0.155, 7.919], [-0.118, 0.045, 8.082], [-3.842, 0.029, 8.155], [-5.822, -3.185, 8.12], [-5.642, 3.343, 8.524], [-3.874, 6.608, 8.527], [-1.994, 3.338, 8.602], [-7.217, 1.781, 9.723], [-2.837, 1.407, 9.804], [-7.733, 4.652, 9.877], [-2.625, 5.168, 10.024], [-8.355, -0.257, 10.148], [-5.11, 0.712, 10.179], [-2.436, 9.539, 10.358], [-6.015, -2.385, 10.381], [-4.916, 3.104, 10.898], [-1.983, 7.532, 11.678], [-4.871, 6.864, 11.801], [-7.75, -1.646, 11.819], [-4.912, -0.955, 11.847], [-1.07, 2.351, 11.862], [-2.162, -0.404, 11.904], [-8.712, 3.546, 12.019], [-5.861, -3.865, 12.059], [-3.847, 1.28, 12.25], [-6.398, 4.172, 12.364], [-6.881, 1.21, 12.321], [-2.398, 5.184, 12.405], [-3.325, -1.57, 14.06], [-3.456, 6.326, 14.081], [-2.329, 1.315, 14.092], [-6.072, 5.757, 14.107], [-1.398, 3.911, 14.101], [-4.252, 3.464, 14.124], [-7.286, -4.841, 14.137], [-2.392, 9.007, 14.122], [-6.193, -2.011, 14.17], [-8.258, 0.042, 14.168], [-5.174, 0.689, 14.217], [-7.151, 2.934, 14.27], [-3.627, 0.151, 16.316], [-0.74, 0.656, 16.293], [-3.657, 7.958, 16.287], [-8.453, 1.726, 16.342], [-7.459, 4.636, 16.296], [-4.576, 5.123, 16.284], [-5.555, 2.34, 16.359], [-2.705, 2.915, 16.292], [-1.764, 5.635, 16.281], [-6.581, -0.367, 16.341], [-7.441, -3.186, 16.291], [-4.583, -2.594, 16.3], [-6.846, 1.245, 18.548], [-3.951, 1.929, 18.488], [-4.949, -0.998, 18.484], [-2.078, -0.421, 18.444], [-1.053, 2.366, 18.413], [-5.843, -3.732, 18.455], [-8.749, 3.469, 18.407], [-5.834, 4.054, 18.46], [-4.923, 6.805, 18.464], [-2.08, 7.315, 18.436], [-3.016, 4.593, 18.49], [-7.8, -1.538, 18.45], [-2.388, 9.008, 20.513], [-7.159, 3.128, 20.58], [-8.311, -0.025, 20.59], [-4.986, 0.695, 20.589], [-4.3, 3.596, 20.708], [-1.448, 4.002, 20.614], [-2.349, 1.267, 20.551], [-7.127, -4.855, 20.564], [-6.244, -2.127, 20.611], [-3.299, -1.553, 20.647], [-6.186, 5.727, 20.682], [-3.365, 6.281, 20.686]]}, "structure_relaxed_in_r2scan": {"lattice_angstrom": [[-1.923, 9.993, 0.0], [-7.693, -6.662, 0.0], [1.066, -3.294, 37.889]], "species": ["Sc", "Sc", "Rh", "Rh", "Rh", "Rh", "Rh", "Sc", "Rh", "Rh", "Rh", "Rh", "Si", "Si", "Si", "Si", "Sc", "Sc", "Rh", "Rh", "Rh", "Rh", "Sc", "Rh", "Rh", "Si", "Si", "Si", "Si", "Rh", "Si", "Rh", "Sc", "Si", "Rh", "Si", "Si", "Rh", "Si", "Si", "Si", "Si", "Si", "Si", "Si", "Si", "Si", "Si", "Si", "Si", "Si", "Si", "Si", "Si", "Si", "Si", "Si", "Si", "Si", "Si", "Si", "Si", "Si", "Si", "Si", "Si", "Si", "Si", "Si", "Si", "Si", "Si", "Si", "Si", "Si", "Si", "Si", "Si", "Si", "Si", "Si", "Si", "Si", "Si", "Si", "Si", "Si", "Si", "Si", "Si", "Si", "Si", "Si", "Si", "Si", "Si", "Si", "Si", "Si", "Si", "Si", "Si", "Si", "Si", "Si", "Si", "Si", "Si", "Si", "Si", "Si", "Si", "Si", "Si", "Si", "Si", "Si", "Si", "Si", "Si", "Si", "Si", "Rh", "Rh", "Sc", "Rh", "Si", "Si", "Si", "Si", "Rh", "Rh", "Sc", "Rh", "Rh", "Sc", "Rh", "Rh", "Rh", "Si", "Si", "Sc", "Si", "Rh", "Rh", "Rh", "Rh", "Rh", "Sc", "Rh", "Sc", "Sc", "Rh", "Rh", "Rh", "Sc", "Rh", "Rh", "Rh", "Sc", "Rh", "Rh", "Rh", "Sc", "Rh", "Rh", "Rh", "Sc", "Rh", "Rh", "Rh", "Sc", "Rh", "Rh", "Rh", "Sc", "Rh", "Rh", "Rh", "Sc", "Rh", "Rh", "Rh", "Sc", "Rh", "Rh", "Rh", "Sc", "Rh", "Rh", "Rh"], "cartesian_positions_angstrom": [[-6.691, -2.111, -15.137], [-4.604, 3.401, -15.11], [-7.57, 3.172, -15.366], [-7.442, -4.906, -15.335], [-3.709, 6.117, -15.106], [-8.73, -0.1, -15.137], [-6.658, 5.692, -15.155], [-2.742, 8.951, -15.066], [-1.795, 3.909, -15.228], [-2.646, 1.182, -14.981], [-5.748, 0.632, -15.043], [-3.864, -1.459, -14.754], [-7.645, 1.462, -13.889], [-1.064, 2.353, -13.591], [-4.199, 0.637, -13.357], [-4.383, 7.301, -13.271], [-2.24, 5.081, -13.028], [-7.959, 4.644, -13.071], [-5.278, 5.236, -12.874], [-5.752, 2.312, -12.759], [-2.27, -0.492, -12.582], [-1.833, 7.612, -12.476], [-5.225, -1.886, -12.152], [-7.827, -3.109, -11.766], [-2.856, 2.225, -11.984], [-7.844, 2.078, -11.403], [-7.797, -0.593, -10.978], [-4.36, 3.844, -11.254], [-5.812, 6.086, -10.759], [-0.009, 0.462, -10.73], [-3.116, 8.429, -10.702], [-3.48, 6.104, -10.629], [-5.381, 1.079, -10.364], [-2.016, 4.038, -10.398], [-6.569, 3.827, -10.576], [-6.287, -4.191, -10.345], [-2.423, 0.575, -10.41], [-3.449, -1.622, -10.0], [-7.731, -0.063, -8.491], [-1.915, 10.025, -8.39], [-5.841, 3.358, -8.342], [-3.768, 6.58, -8.314], [-3.766, 0.01, -8.235], [-5.858, -3.406, -8.146], [-1.945, 3.381, -8.148], [-3.825, -2.305, -7.53], [-5.804, 1.106, -7.54], [-7.725, 4.365, -7.395], [-1.898, 7.788, -7.518], [-1.853, 1.131, -7.446], [-7.705, -2.177, -7.428], [-3.915, 4.401, -7.428], [-7.693, -2.221, -5.104], [-1.923, 7.773, -5.104], [-5.77, 1.11, -5.104], [-7.693, 4.442, -5.104], [-1.923, 1.11, -5.104], [-3.846, 4.442, -5.104], [-3.846, -2.221, -5.104], [-5.77, -1.11, -4.318], [-7.693, 2.221, -4.318], [-3.846, 2.221, -4.318], [-5.77, 5.552, -4.318], [-7.693, -4.442, -4.318], [-1.923, 5.552, -4.318], [-1.923, -1.11, -4.318], [-5.77, -1.11, -1.963], [-7.693, 2.221, -1.963], [-3.846, 2.221, -1.963], [-5.77, 5.552, -1.963], [-7.693, -4.442, -1.963], [-1.923, 5.552, -1.963], [-1.923, -1.11, -1.963], [-3.846, 0.0, -1.178], [-5.77, 3.331, -1.178], [-1.923, 3.331, -1.178], [-3.846, 6.662, -1.178], [-5.77, -3.331, -1.178], [-7.693, 0.0, -1.178], [-1.923, 9.993, -1.178], [-3.846, 0.0, 1.178], [-5.77, 3.331, 1.178], [-1.923, 3.331, 1.178], [-3.846, 6.662, 1.178], [-5.77, -3.331, 1.178], [-7.693, 0.0, 1.178], [-1.923, 9.993, 1.178], [-1.923, 1.11, 1.963], [-3.846, 4.442, 1.963], [-7.693, -2.221, 1.963], [-1.923, 7.773, 1.963], [-3.846, -2.221, 1.963], [-5.77, 1.11, 1.963], [-7.693, 4.442, 1.963], [-1.923, 1.11, 4.318], [-3.846, 4.442, 4.318], [-7.693, -2.221, 4.318], [-1.923, 7.773, 4.318], [-3.846, -2.221, 4.318], [-5.77, 1.11, 4.318], [-7.693, 4.442, 4.318], [-7.693, -4.442, 5.104], [-1.923, 5.552, 5.104], [-5.77, -1.11, 5.104], [-7.693, 2.221, 5.104], [-1.923, -1.11, 5.104], [-3.846, 2.221, 5.104], [-5.77, 5.552, 5.104], [-5.733, -0.996, 7.38], [-7.675, 2.429, 7.406], [-1.956, -1.252, 7.472], [-3.814, 2.32, 7.477], [-7.786, -4.311, 7.494], [-5.741, 5.572, 7.526], [-1.971, 5.564, 7.545], [-7.679, 0.133, 7.936], [-0.098, 0.055, 8.056], [-3.792, 0.042, 8.165], [-5.776, -3.191, 8.11], [-5.651, 3.35, 8.497], [-3.857, 6.59, 8.54], [-1.948, 3.374, 8.564], [-7.196, 1.736, 9.693], [-2.875, 1.517, 9.763], [-7.72, 4.643, 9.864], [-2.624, 5.132, 10.111], [-8.407, -0.24, 10.207], [-5.12, 0.688, 10.178], [-2.463, 9.619, 10.32], [-5.976, -2.407, 10.354], [-5.023, 3.092, 10.886], [-2.072, 7.606, 11.675], [-4.875, 6.888, 11.831], [-7.705, -1.691, 11.792], [-4.918, -0.971, 11.833], [-1.058, 2.347, 11.869], [-2.204, -0.36, 11.852], [-8.743, 3.535, 12.012], [-5.853, -3.853, 12.066], [-3.869, 1.317, 12.244], [-6.441, 4.185, 12.385], [-6.903, 1.207, 12.323], [-2.274, 5.286, 12.484], [-3.344, -1.556, 14.059], [-3.458, 6.33, 14.105], [-2.363, 1.305, 14.087], [-6.071, 5.728, 14.123], [-1.386, 3.901, 14.114], [-4.255, 3.472, 14.134], [-7.292, -4.851, 14.128], [-2.423, 9.017, 14.136], [-6.185, -2.013, 14.19], [-8.261, 0.038, 14.122], [-5.183, 0.672, 14.198], [-7.174, 2.919, 14.258], [-3.644, 0.134, 16.333], [-0.756, 0.645, 16.299], [-3.674, 7.945, 16.311], [-8.478, 1.72, 16.337], [-7.478, 4.641, 16.304], [-4.591, 5.135, 16.282], [-5.567, 2.324, 16.334], [-2.716, 2.908, 16.266], [-1.759, 5.635, 16.296], [-6.598, -0.377, 16.333], [-7.429, -3.187, 16.304], [-4.577, -2.615, 16.32], [-6.86, 1.243, 18.53], [-3.964, 1.974, 18.481], [-4.967, -1.014, 18.49], [-2.082, -0.43, 18.44], [-1.061, 2.369, 18.411], [-5.844, -3.737, 18.464], [-8.741, 3.469, 18.413], [-5.82, 4.033, 18.453], [-4.92, 6.792, 18.495], [-2.084, 7.309, 18.44], [-3.024, 4.58, 18.486], [-7.814, -1.537, 18.46], [-2.423, 9.006, 20.505], [-7.181, 3.148, 20.569], [-8.291, -0.014, 20.582], [-4.981, 0.705, 20.55], [-4.297, 3.623, 20.723], [-1.437, 4.001, 20.616], [-2.37, 1.263, 20.536], [-7.148, -4.853, 20.561], [-6.254, -2.135, 20.612], [-3.319, -1.54, 20.656], [-6.187, 5.726, 20.7], [-3.36, 6.273, 20.705]]}}], "notes_on_the_results": {"notes": ["in all of its cells the two crystals have mixed, so the interface isn't abrupt: the barrier there is that of the mixed layer found, and not of the contact's own crystal and face, and the interface energy includes the heat of that reaction, as far as this thin cell and short search let it go", "the search could add or remove atoms at the chemical potentials given, as if from a reservoir, and the interface energy includes what that gained; had the two crystals been their only source, with pure elements left over, the same cells would give −1.59 J/m², or less if those elements reacted in turn"]}, "run_times": ["structure search with the learned potential PET-MAD, 3 runs (191 to 266 atoms): 696 to 882 s each on 16 vCPUs (Intel Xeon).", "r²SCAN relaxation in our DFT code, 2 runs (191 to 197 atoms): 168 to 422 s each on 16 vCPUs (AMD EPYC).", "r²SCAN single point in our DFT code (197 atoms): 420 s on 60 vCPUs (AMD EPYC).", "r²SCAN single point in our DFT code (191 atoms): 154 s on 60 vCPUs (AMD EPYC)."]}